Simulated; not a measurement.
{"formula": "Mn5Ga2Al", "space_group": "I4/mmm", "property": "magnetic moments under pressure", "method": {"name": "r²SCAN, from cells of slightly less and more volume with the shape and atoms relaxed, at 0 K", "program": "dft", "known_error": "In our tests of r²SCAN on three strongly magnetic metals, the net moment's fall with pressure was within 12% of the measured one in two of them, but three times too small in YFe₂, and in 29 crystals whose d ln m/d ln V was 1 or more, another meta-GGA found no magnetic order in half, and typically differed by a factor of two in the rest."}, "notes": ["r²SCAN can give V, Cr or Mn moments that are too large, or that the real metal lacks, and may then make it far too soft. In one test, on ten metals in which a third or more of the atoms were of those elements and had at least 1 μB, three bulk moduli were 24 to 43% below the measured ones, and the rest within 18%.", "The remaining notes are on the crystal's structure and ground state.", "r²SCAN can give a metal moments that are too large, or that the real one lacks, and can choose the wrong order.", "r²SCAN's large moments on Mn made several metals' volumes over 5% too large in our tests."], "structure": {"cell": {"a": 3.949, "c": 14.4}, "sites": [["Mn", "2a", 0, 0, 0], ["Mn", "8g", 0, 0.5, 0.1267], ["Ga", "4e", 0, 0, 0.2493], ["Al", "2b", 0, 0, 0.5]], "relaxed_in": "r²SCAN", "starting_structure": "a calculated one from the Alexandria database"}, "values": {"log_moment_slope_with_log_volume": 1.15, "hydrostatic_bulk_modulus_GPa": 70.8}, "ground_state": {"method": "r²SCAN", "program": "dft", "energy_above_hull_meV_per_atom": 29, "magnetic_order": "antiferromagnetic"}, "notes_on_the_results": {"notes": ["With 2% less and more volume (steps of 0.02 in ln V), and the shape and atoms relaxed, in the same magnetic order, the pressure changes by +1.27 and −1.57 GPa, which is a bulk modulus of 70.8 GPa. Each 1% of volume changes a by 0.39% and c by 0.23%.", "The integral of the spin density's size, which is 2.31 μB per atom, changes by −2.63% when squeezed and by +1.96% when stretched, so d ln m/d ln V is 1.15."]}, "run_times": {"this_property": ["r²SCAN relaxation in a fixed cell, 7 runs (16 atoms, 392 k-points, spin-polarised): from 12 s (2 steps) to 24 s (3 steps) on 16 vCPUs (AMD EPYC), summing to 2.0 min."]}}